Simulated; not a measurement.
{"formula": "C6H8N2NiO4S", "space_group": "Cmcm", "property": "band gap and magnetic moments under pressure", "method": {"name": "r²SCAN+rVV10, from cells of slightly less and more volume with the shape and atoms relaxed, at 0 K", "program": "dft", "known_error": "In our tests of r²SCAN on nine mostly stiff crystals without moments, the gap's dE/d ln V was on average 1.0 eV from the measured one and its dE/dP 7 meV per GPa, though a soft crystal's error per GPa can be many times that, and those tests say nothing of a magnet's slopes."}, "notes": ["The remaining notes are on the crystal's structure and ground state.", "Without a U, the gap in r²SCAN+rVV10 of a compound with moments on an open d shell can be several times too narrow.", "r²SCAN+rVV10 can choose the wrong magnetic order, or give one to a crystal that really has none."], "caution": "Some of these results are doubtful; see the notes after them.", "values": {"gap_slope_with_pressure_meV_per_GPa": null, "gap_slope_with_log_volume_eV": null, "least_direct_gap_slope_with_log_volume_eV": null, "log_moment_slope_with_log_volume": -0.05, "hydrostatic_bulk_modulus_GPa": 35.0}, "structure": {"cell": {"a": 6.426, "b": 7.149, "c": 16.232}, "sites": [["N", "8f", 0, 0.1974, 0.1502], ["H", "16h", 0.1283, 0.2799, 0.1565], ["H", "16h", 0.1678, 0.4084, 0.5654], ["Ni", "4c", 0, 1.0182, 0.25], ["C", "8f", 0, 0.1006, 0.0734], ["C", "16h", 0.1873, 0.0498, 0.0366], ["O", "8f", 0, 0.2414, 0.6771], ["O", "8g", 0.1829, 0.5064, 0.25], ["S", "4c", 0, 0.633, 0.25]], "relaxed_in": "r²SCAN+rVV10", "starting_structure": "a measured one from the Crystallography Open Database"}, "ground_state": {"method": "r²SCAN+rVV10", "program": "dft", "energy_above_hull_meV_per_atom": 160, "band_gap_eV": 2.42, "magnetic_order": "antiferromagnetic"}, "notes_on_the_results": {"notes": ["With 2% less and more volume (steps of 0.02 in ln V), and the shape and atoms relaxed, in the same magnetic order, the pressure changes by +0.74 and −0.67 GPa, which is a bulk modulus of 35.0 GPa. Each 1% of volume changes a by 0.27%, b by 0.24% and c by 0.49%.", "The r²SCAN+rVV10 gap changes by −36 meV when squeezed and by +24 meV when stretched. Those make no single slope. The squeezed side alone gives a dE/d ln V of 1.79 eV and the stretched side 1.20, and neither counts as a result.", "The least direct gap changes by −30 meV when squeezed and by +22 meV when stretched. Those make no single slope. The squeezed side alone gives a dE/d ln V of 1.50 eV and the stretched side 1.09, and neither counts as a result.", "The integral of the spin density's size, which is 0.10 μB per atom, changes by +0.09% when squeezed and by −0.11% when stretched, so d ln m/d ln V is −0.05.", "Its elastic constants didn't settle whether the structure is mechanically stable, and these results are for it with its symmetry kept."]}, "run_times": {"this_property": ["r²SCAN+rVV10 relaxation in a fixed cell, 9 runs (88 atoms, 56 k-points, spin-polarised): from 48 s (4 steps) to 3.7 min (7 steps) on 16 vCPUs, summing to 20 min.", "r²SCAN+rVV10 single point with band energies, 3 runs (88 atoms, 56 k-points, spin-polarised): from 36 s (bands at 34 k-points) to 2.9 min (bands at 35 k-points) on 16 vCPUs, summing to 4.7 min.", "Together these used 6.6 vCPU-hours."]}}